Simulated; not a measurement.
{"formula": "VMn2Al3", "space_group": "P4mm", "property": "magnetic moments under pressure", "method": {"name": "r²SCAN, from cells of slightly less and more volume with the shape and atoms relaxed, at 0 K", "program": "dft", "known_error": "In our tests of r²SCAN on three strongly magnetic metals, the net moment's fall with pressure was within 12% of the measured one in two of them, but three times too small in YFe₂, and in 29 crystals whose d ln m/d ln V was 1 or more, another meta-GGA found no magnetic order in half, and typically differed by a factor of two in the rest."}, "notes": ["r²SCAN can give V, Cr or Mn moments that are too large, or that the real metal lacks, and may then make it far too soft. In one test, on ten metals in which a third or more of the atoms were of those elements and had at least 1 μB, three bulk moduli were 24 to 43% below the measured ones, and the rest within 18%.", "The remaining notes are on the crystal's structure and ground state.", "r²SCAN can give a metal moments that are too large, or that the real one lacks, and can choose the wrong order.", "r²SCAN's large moments on Mn made several metals' volumes over 5% too large in our tests."], "structure": {"cell": {"a": 3.121, "c": 8.699}, "sites": [["V", "1a", 0, 0, 0], ["Mn", "1a", 0, 0, 0.3507], ["Mn", "1b", 0.5, 0.5, 0.8542], ["Al", "1a", 0, 0, 0.6884], ["Al", "1b", 0.5, 0.5, 0.178], ["Al", "1b", 0.5, 0.5, 0.5084]], "relaxed_in": "r²SCAN", "starting_structure": "a calculated one from the Open Quantum Materials Database"}, "values": {"log_moment_slope_with_log_volume": 1.31, "hydrostatic_bulk_modulus_GPa": 95.3}, "ground_state": {"method": "r²SCAN", "program": "dft", "energy_above_hull_meV_per_atom": 75, "magnetic_order": "ferrimagnetic"}, "notes_on_the_results": {"notes": ["With 2% less and more volume (steps of 0.02 in ln V), and the shape and atoms relaxed, in the same magnetic order, the pressure changes by +1.96 and −1.86 GPa, which is a bulk modulus of 95.3 GPa. Each 1% of volume changes a by 0.37% and c by 0.27%.", "The integral of the spin density's size, which is 1.52 μB per atom, changes by −2.72% when squeezed and by +2.51% when stretched, so d ln m/d ln V is 1.31. The net moment changes by +0.016 and −0.002 μB per formula unit."]}, "run_times": {"this_property": ["r²SCAN relaxation in a fixed cell, 5 runs (6 atoms, 968 k-points, spin-polarised): from 6 s (1 step) to 23 s (3 steps) on 16 vCPUs, summing to 75 s."]}}